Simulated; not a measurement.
{"formula": "GaAlO3", "space_group": "Pna2_1", "property": "point defect", "of": {"defect": "Si on Al's site", "site": ["Al", "4a", 0.1787, 0.4659, 0.2016]}, "method": {"name": "DD-RSH-CAM supercell at one k-point, with the atoms held where r²SCAN left them after a search in PBEsol, and corrected for its size", "program": "VASP 6.6.1, with our DFT code for the band gap and the permittivities, and pydefect 0.10.1 for the correction", "known_error": "Seventeen donors' levels were 0.19 eV from measured ones on average, but the six deeper than 0.1 eV were 0.4 off and the worst 1.7."}, "notes": ["Charges from +1 to −1 were calculated, in a supercell of 80 atoms whose images lie 9.8 Å apart. There, at one mean-value k-point, away from Γ, VASP relaxed twelve defect structures with PBEsol, and then, with r²SCAN, the best at each charge that the defect held. A relaxation stops, often at its first step in the second functional, once it is predicted to gain under 4 meV more in the first or 8 meV in the second, and that gain is counted. One that runs out of steps may have up to 50 meV left. The size correction (after Kumagai and Oba) uses a static permittivity of 13.6 to 15.5 by axis. Of two sites it is on the one that is lowest at a charge of +1, by 0.01 eV in PBEsol. Its other charges were started only there, and on another site its levels may differ.", "Only the nearest neighbours are listed, so longer bonds may be left out.", "In our tests on nine oxides of Zn, Cd or main-group metals, DD-RSH-CAM's gap was always wider than the measured one, by 0.7 eV on average. So this gap may be too wide, and levels may lie nearer one edge or both than is given.", "The remaining notes are on the crystal's structure and ground state.", "The gap in r²SCAN is typically 20 to 30% too narrow, by our tests."], "caution": "Some of these results are doubtful; see the notes after them.", "structure": {"cell": {"a": 4.94, "b": 8.513, "c": 9.063}, "sites": [["Ga", "4a", 0.1811, 0.1495, 0], ["Ga", "4a", 0.1848, 0.8421, 0.1862], ["Al", "4a", 0.1787, 0.4659, 0.2016], ["Al", "4a", 0.1888, 0.1576, 0.4093], ["O", "4a", 0.0175, 0.6793, 0.0592], ["O", "4a", 0.0301, 0.3359, 0.0597], ["O", "4a", 0.0372, 0.0126, 0.5605], ["O", "4a", 0.1491, 0.8308, 0.8223], ["O", "4a", 0.1511, 0.5073, 0.7909], ["O", "4a", 0.1685, 0.155, 0.7954]], "relaxed_in": "r²SCAN", "starting_structure": "a calculated one from the Materials Project"}, "values": {"host_band_gap_eV": 7.0, "stable_charges": [1, -1], "further_charges_may_be_stable": true, "transition_levels": [{"charges": "+1/-1", "above_valence_band_eV": 6.73, "below_conduction_band_eV": 0.27}]}, "ground_state": {"method": "r²SCAN", "program": "our DFT code", "energy_above_hull_meV_per_atom": 30, "magnetic_order": "none"}, "notes_on_the_results": {"notes": ["VASP then ran DD-RSH-CAM on three of the defect's structures and on the perfect cell, with the atoms held. Those are the states that were stable in r²SCAN or might become so, and the hybrid hasn't tested any other charge. The valence-band top is the perfect cell's highest level, moved by r²SCAN's step from its k-point to the true top, and the gap of 7.0 eV is DD-RSH-CAM's by our DFT code. DD-RSH-CAM's share of exact exchange falls from 100% at short range to 29% at long range, which is the inverse of the crystal's electronic permittivity, and is half way between at 0.3 Å.", "As the Fermi level rises through the gap, the defect's charge goes from +1 to −1. (+1/−1) lies 6.73 eV above the valence-band top and 0.27 eV below the conduction-band bottom. It takes more than one electron at once (negative U), and there the charge 0 lies 0.25 eV higher by a hydrogen-like estimate.", "Counting from the valence-band top, the study from r²SCAN's energies, in HSE06's gap of 5.3 eV, has (+1/0) shallow, about 0.023 eV from the conduction-band bottom by a hydrogen-like model.", "At a charge of +1, it has 6 O at 1.73 to 1.98 Å, where Al had 5 O at 1.80 to 1.97 Å. At a charge of −1, it has 5 O at 1.59 to 2.05 Å, where Al had 5 O at 1.80 to 1.97 Å.", "In DD-RSH-CAM some of the charge is in a band at a charge of 0, so that state is left out.", "At a charge of −1, DD-RSH-CAM leaves a force of 1.0 eV/Å, net of any in the perfect cell, on an atom, so that state might gain up to some tenths of an eV by relaxing.", "At a charge of −1 the extra electrons spread widely from each of the search's usual starting structures that settled in PBEsol, whose conduction band lies too low. So four distorted starting structures were relaxed again at a k-point where that band lies 0.74 eV higher. The lowest structure that kept those electrons localised was relaxed in r²SCAN at the usual k-point, and kept them there too.", "A charge of 0 came out stable in r²SCAN, and here its energy is only an estimate, so the level that skips it may be false.", "Another form of this crystal is 3 meV per atom lower, so this one may be unstable to a distortion that this supercell can't hold."]}, "run_times": {"this_property": ["Our DFT code, r²SCAN DFPT permittivity and Born charges with their ground state (40 atoms, 24 k-points, further k-points of its own for the field's response): 35 s on 16 vCPUs (AMD EPYC).", "Our DFT code, RPA@r²SCAN dielectric matrix at one q-point with its ground state (40 atoms, 2 k-points, 1,590 empty bands, 150 eV screening cutoff): 63 s on 16 vCPUs (AMD EPYC).", "Our DFT code, DD-RSH-CAM single point (40 atoms, 16 k-points): 3.3 min on 16 vCPUs (AMD EPYC).", "Our DFT code, DD-RSH-CAM's screened stand-in single point with band energies (40 atoms, 16 k-points, bands at 1 k-point): 2.8 min on 16 vCPUs (AMD EPYC).", "Our DFT code, r²SCAN single point (40 atoms, 24 k-points): 20 s on 4 vCPUs (AMD EPYC).", "Our DFT code, HSE06 single point with band energies (40 atoms, 16 k-points, bands at 1 k-point): 2.2 min on 16 vCPUs (AMD EPYC).", "Our DFT code, r²SCAN single point with band energies (40 atoms, 54 k-points, bands at 4 k-points): 14 s on 16 vCPUs (AMD EPYC).", "Our DFT code, r²SCAN DFPT Γ-point phonons, permittivity and Born charges with their ground state (40 atoms, 24 k-points, further k-points of its own for the field's response): 2.5 min on 16 vCPUs (AMD EPYC).", "pydefect, finite-size charge corrections, 21 runs: 2 to 4 s each on 4 vCPUs, summing to 56 s.", "Its runs, timed or not, include those on the perfect crystal, and the semilocal search for the defect's structures."]}}